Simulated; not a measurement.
{"formula": "BaCuSeF", "space_group": "P4/nmm", "property": "the gap in a hybrid made for molecules, with unscreened exchange at long range", "method": {"name": "a long-range corrected hybrid, starting from the crystal as relaxed in r²SCAN", "program": "dft", "settings": {"hybrid": "LC-wPBE"}, "run_in": "LC-ωPBE", "as_run": ["The DFT code calculated the crystal as relaxed in r²SCAN, with no atom moved, in LC-ωPBE, which has no exact exchange at short range and 100% at long range, on PBE."], "in_general": "CAM-B3LYP (Yanai et al., 2004) and LC-ωPBE (Vydrov and Scuseria, 2006) lack a crystal's screening. Spin–orbit coupling and zero-point motion are left out. Allowing for those, in our tests CAM-B3LYP's gaps were 1 to 3 eV too wide in semiconductors and main-group oxides, and LC-ωPBE's 4 to 5, reaching 5 and 7 with partly filled d shells. CAM-B3LYP was within about 1 eV in alkali halides and alkaline-earth fluorides. The DFT code gives the levels and the moments. Our own scripts find the band edges, taking levels between the k-mesh's points from a like hybrid of shorter range."}, "notes": ["The DFT code calculated the crystal as relaxed in r²SCAN, with no atom moved, in LC-ωPBE, which has no exact exchange at short range and 100% at long range, on PBE."], "values": {"band_gap_by_LC-ωPBE_in_eV": 7.17}, "structure": {"origin_choice": 2, "cell": {"a": 4.221, "c": 9.17}, "sites": [["Ba", "2c", 0.25, 0.25, 0.3288], ["Cu", "2a", 0.75, 0.25, 0], ["Se", "2c", 0.25, 0.25, 0.8483], ["F", "2b", 0.75, 0.25, 0.5]], "relaxed_in": "r²SCAN", "starting_structure": "a calculated one from the Materials Project"}, "notes_on_the_results": {"notes": ["Band gap (LC-ωPBE): 7.17 eV, direct, at Γ. r²SCAN's own gap is 1.73 eV, and direct."]}, "run_times": {"this_calculation": ["LC-ωPBE single point (8 atoms, 64 k-points): 49 s on 16 vCPUs (Intel Xeon)."]}}